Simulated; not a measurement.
{"formula": "BaCeAu2Sn2", "space_group": "P-3m1", "property": "magnetic ground state among collinear orders", "method": {"name": "r²SCAN", "program": "dft", "known_error": "On compounds of Ce, Yb and the actinides in our tests, it told rightly whether a magnet has a net moment or is an antiferromagnet in 29 of 41, and gave moments to 30 of 43 that have no magnetic order. Its competing phases and elements may have used any of our builds. Put on one zero, their energies agreed within 0.13 meV per atom in nine of ten, but about one magnetic run in fifty ended in another state."}, "notes": ["The moments are spins alone, and a site's is that within a sphere whose radius is about 0.4 of its atom's shortest bond.", "The values with spin–orbit coupling rest on a further run, with no atom moved and the spins started along c. All the others leave it out. A small change in Ce's spin doesn't show that the coupling matters little.", "r²SCAN leaves the 4f electron of trivalent Ce at the Fermi level, which can make an insulator a metal. A partly filled 4f shell has several states in r²SCAN, and a calculation can end in one that is up to 0.1 eV per atom above the lowest.", "r²SCAN can give a metal moments that are too large, or that the real one lacks, and can choose the wrong order.", "The moment on Ce is the spin alone, without the orbital moment, which opposes the spin and is usually larger."], "caution": "Some of these results are doubtful; see the notes after them.", "structure": {"cell": {"a": 4.832, "c": 8.389}, "sites": [["Ba", "1a", 0, 0, 0], ["Ce", "1b", 0, 0, 0.5], ["Au", "2d", "1/3", "2/3", 0.3002], ["Sn", "2d", "1/3", "2/3", 0.7108]], "relaxed_in": "r²SCAN", "starting_structure": "a calculated one from the Alexandria database"}, "values": {"magnetic_order": "antiferromagnetic", "kind_of_order_is_decided_in_this_method": true, "net_moment_μB_per_formula_unit": 0.0, "site_moments_μB": {"Ce": [0.97, -0.97]}, "with_spin_orbit": {"sizes_of_spin_moments_μB": {"Ce": 0.94}}, "without_it_on_the_same_k_points": {"sizes_of_spin_moments_μB": {"Ce": 0.96}}, "list_of_orders": [{"order": "the ground state's order (spins opposed in 2/3 of the Ce–Ce pairs at 4.83 Å and none at 8.39 Å)", "energy_meV_per_magnetic_atom": -11.0}, {"order": "spins opposed in 2/3 of the Ce–Ce pairs at 4.83 Å and all at 8.39 Å", "energy_meV_per_magnetic_atom": -9.9}, {"order": "parallel spins", "energy_meV_per_magnetic_atom": 0}, {"order": "spins opposed in none of the Ce–Ce pairs at 4.83 Å and all at 8.39 Å", "energy_meV_per_magnetic_atom": 1.5}]}, "ground_state": {"method": "r²SCAN", "program": "dft", "energy_above_hull_meV_per_atom": 5}, "notes_on_the_results": {"notes": ["By their coarse meshes of k-points, the list's energies can be several meV off.", "Spins are opposed in 2/3 of the Ce–Ce pairs at 4.83 Å. The spins form alternating (100) layers, 4.2 Å apart.", "This is the lowest state found from five collinear starts. The list's distances and energies, per Ce, are from rougher runs with fewer k-points, on the structure relaxed from parallel spins. With the full k-points, and relaxed only where that promised a gain, this state lies 10.6 meV per Ce below parallel spins. Relaxing this order promised next to no gain, so its structure is the one to which the parallel start relaxed. The list leaves out the state without moments, which lies at +249."]}}